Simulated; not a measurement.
{"formula": "HgF2", "space_group": "Fm-3m", "property": "orbital make-up of the electronic states", "method": {"name": "r²SCAN, with Löwdin's projections of the states", "program": "our DFT code", "known_error": "In our tests on 61 crystals, our DFT code and VASP agreed within 0.05 eV on a centre and 1 point on a share nine times in ten, but another choice of orbitals often changes a share by 10 to 60% of itself, and typically moves a centre by 0.1 eV, or by 0.3 for an early metal's d and 0.7 for a metal's p."}, "notes": ["Our DFT code projects the states on free atoms' orbitals, made orthogonal by Löwdin's method, and our own script averages over energy, so counts and shares are approximate.", "A shell's centre is the mean energy of the middle 80% of its filled states, over all its element's atoms, and its marks are the means around their 10% and 90% points. Its count includes its share of the bonds, so a formally empty shell has one too.", "What a shell has below the lowest energy that is counted, as in the 2s bands of N, O and F, is left out, so its count can be short.", "Energies are from the valence-band top, and states are counted down to −12 eV, or −17 for Hg 5d. A shell may have gaps between its marks, so its centre is a mean and needn't be a level. Weight in a distant band can pull a mark far out, and the centre too.", "The shares of the highest filled and the lowest empty state are means over any states that are degenerate with them. Those within 0.3 eV can differ, since a flatter band nearby can outweigh that state.", "These states are calculated without spin–orbit coupling, which would split Hg 5d.", "The remaining notes are on the crystal's structure and ground state.", "The gap of a halide in r²SCAN is typically 25 to 35% too narrow, by our tests.", "With spin–orbit coupling a gap in r²SCAN is usually too narrow, so it needn't be nearer the real one than the gap without."], "caution": "Some of these results are doubtful; see the notes after them.", "structure": {"cell": {"a": 5.547}, "sites": [["Hg", "4a", 0, 0, 0], ["F", "8c", 0.25, 0.25, 0.25]], "relaxed_in": "r²SCAN", "starting_structure": "a measured one from the Crystallography Open Database"}, "values": {"filled_shells": {"Hg 5d": {"electrons_per_atom": 9.9, "centre_eV": -3.28, "lower_mark_eV": -4.7, "upper_mark_eV": -0.7}, "F 2p": {"electrons_per_atom": 5.7, "centre_eV": -2.13, "lower_mark_eV": -4.5, "upper_mark_eV": -0.2}}, "shares_within_0.3_eV_of_the_valence_band_top_percent": {"F 2p": 68, "Hg 5d": 31, "the rest": 1}, "shares_within_0.3_eV_of_the_conduction_band_bottom_percent": {"F 2p": 5, "the rest": 95}, "shares_of_the_highest_filled_state_percent": {"F 2p": 60, "Hg 5d": 40, "the rest": 1}, "shares_of_the_lowest_empty_state_percent": {"the rest": 100}}, "ground_state": {"method": "r²SCAN", "program": "our DFT code", "energy_above_hull_meV_per_atom": 0, "magnetic_order": "none"}, "notes_on_the_results": {"notes": ["The rest of the states lies in shells that aren't named, such as most elements' outer s, or in no orbital, as between the atoms. At the conduction-band bottom it is so large that the named shells are a poor description. Most metals' empty p shells aren't projected on, so their neighbours' counts and shares take in part of that weight."]}, "run_times": {"this_property": ["Our DFT code, r²SCAN single point with density of states (3 atoms, 8×8×8 k-mesh, 17×17×17 k-mesh for the density of states): 9 s on 4 vCPUs (Intel Xeon)."]}}